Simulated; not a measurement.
{"formula": "Li2V(CO3)(PO4)", "space_group": "P2_1", "property": "band gap", "method": {"name": "HSE06, without phonons or spin–orbit coupling", "program": "dft", "known_error": "In our tests on seven magnetic oxides of Ti or V, HSE06's gap was 0.9 to 2.2 eV wider than the measured one."}, "notes": ["The least direct gap is taken within one spin.", "HSE06's band edges were sought on its k-mesh, at points where the ground state's bands lie at or near their edges, and where its own levels pointed to a narrower gap. So a place that symmetry doesn't fix is usually taken from those bands, and is only rough.", "Excitations within a partly filled d shell can absorb light far below this gap.", "Coordinates of k are in the reciprocal axes of the conventional cell.", "The remaining notes are on the crystal's structure and ground state.", "r²SCAN+U can choose the wrong magnetic order, or give one to a crystal that really has none."], "caution": "The crystal's structure or ground state is in some doubt; see the notes after the results.", "structure": {"cell": {"a": 4.987, "b": 6.343, "c": 8.32, "beta": 95.89}, "sites": [["Li", "2a", 0.2015, 0, 0.1017], ["Li", "2a", 0.2712, 0.284, 0.7258], ["V", "2a", 0.202, 0.4853, 0.3226], ["C", "2a", 0.3285, 0.4952, 0.0458], ["P", "2a", 0.2695, 0.9894, 0.4161], ["O", "2a", 0.0763, 0.4836, 0.0712], ["O", "2a", 0.1346, 0.0094, 0.5711], ["O", "2a", 0.1533, 0.806, 0.3068], ["O", "2a", 0.2089, 0.1812, 0.303], ["O", "2a", 0.4135, 0.4687, 0.9108], ["O", "2a", 0.4257, 0.4576, 0.5449], ["O", "2a", 0.4906, 0.5298, 0.177]], "relaxed_in": "r²SCAN+U (U = 1 eV on V)", "starting_structure": "a calculated one from the Materials Project"}, "values": {"band_gap_eV": 3.4, "gap_type": "indirect", "valence_top_at": "near k = (0.29, 0, −0.37)", "conduction_bottom_at": "zone-boundary point k = (0.5, 0.5, 0)", "least_direct_gap_eV": 3.5, "least_direct_gap_at": "zone-boundary point k = (0, 0, 0.5)", "sizes_of_the_largest_moments_within_atomic_spheres_μB": {"V": 1.53}}, "ground_state": {"method": "r²SCAN+U", "program": "dft", "energy_above_hull_meV_per_atom": 25, "band_gap_eV": 1.79, "magnetic_order": "ferromagnetic", "kind_of_order_is_decided_in_this_method": false}, "notes_on_the_results": {"notes": ["Both edges belong to the majority spin.", "The remaining notes are on the crystal's structure and ground state.", "The magnetic order is undecided, since the lowest states are too close to rank with confidence.", "The gap depends on the order: in r²SCAN+U and on the same k-points, another state, with opposed spins and no net moment, has a gap that is 0.13 eV wider."]}, "run_times": {"this_property": ["HSE06 single point with band energies (24 atoms, 30 k-points, bands at 9 k-points, spin-polarised): 1.8 min on 16 vCPUs (Intel Xeon)."]}}